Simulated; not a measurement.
{"formula": "LaIr6Sn4", "space_group": "P-6m2", "property": "Mössbauer parameters", "of": {"nucleus": "119Sn"}, "method": {"name": "r²SCAN", "program": "dft", "known_error": "In our tests its isomer shifts missed 27 measured ones by 0.12 mm/s on average, and its splittings were typically a quarter off, and too large for tin(II)."}, "notes": ["The parameters are for atoms at rest. Velocities are for the γ ray of 23.87 keV. The splitting has the sign of eQVzz, for the excited level's tabulated quadrupole moment Q of −132 mb (Stone, IAEA, INDC(NDS)-0833, 2021). A site's number counts its element's sites in the structure's order.", "The isomer shift is against CaSnO₃ or SnO₂, from the density at the nucleus by a straight line that is fitted to the measured shifts of 27 sites. How well it ranks similar crystals hasn't been tested.", "Spin–orbit coupling is left out, which can move the gradients at and beside Ir and Sn. In our tests it moved some heavy elements' by next to nothing, and Bi's in Bi₂Se₃ by over half.", "Where the asymmetry is near 1, the signs and Vzz's axis say little."], "structure": {"cell": {"a": 7.562, "c": 4.145}, "sites": [["La", "1a", 0, 0, 0], ["Ir", "3j", 0.5351, 0.4649, 0], ["Ir", "3k", 0.2033, 0.7967, 0.5], ["Sn", "1c", "1/3", "2/3", 0], ["Sn", "3k", 0.8046, 0.1954, 0.5]], "relaxed_in": "r²SCAN", "starting_structure": "a guess, made by putting other elements into a known structure and scaling its cell"}, "values": {"sites": {"Sn1": {"isomer_shift_mm_per_s": 1.12, "quadrupole_splitting_mm_per_s": -0.08, "Vzz_1e21_V_per_m2": 0.93, "asymmetry": 0, "Vzz_axis": "along c"}, "Sn2": {"isomer_shift_mm_per_s": 1.45, "quadrupole_splitting_mm_per_s": -1.05, "Vzz_1e21_V_per_m2": 11.3, "asymmetry": 0.88, "Vzz_axis": "at right angles to c"}}, "mean_isomer_shift_mm_per_s": 1.37}, "ground_state": {"method": "r²SCAN", "program": "dft", "energy_above_hull_meV_per_atom": 124, "magnetic_order": "none"}, "notes_on_the_results": {"notes": ["By Löwdin's projections, Sn1's valence shell holds 1.33 s and 2.83 p electrons, of which the p orbital along the axis of Vzz holds 0.93 electrons, and the two across it 0.95 each on average; Sn2's valence shell holds 1.32 s and 2.78 p electrons, of which the p orbital along the axis of Vzz holds 0.84 electrons, and the two across it 0.97 each on average. These counts move charge from anions to cations, so they compare only between sites with like neighbours, and to about 0.03 electron. In our tests an imbalance of under 0.2 electron followed the gradient poorly. In a few test crystals an s electron was worth about +3.6 mm/s of shift, and a p electron −0.4."]}, "run_times": {"this_property": ["r²SCAN single point with electric field gradients (11 atoms, 1,215 k-points): 15 s on 16 vCPUs (AMD EPYC).", "r²SCAN single point with electric field gradients (11 atoms, 588 k-points): 46 s on 4 vCPUs (Intel Xeon).", "r²SCAN single point (11 atoms, 588 k-points): 63 s on 4 vCPUs (Intel Xeon).", "Together these used 11 vCPU-minutes."]}}